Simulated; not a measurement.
{"formula": "HfTi", "space_group": "Cmcm", "property": "plasma frequency and Fermi velocity", "method": {"name": "r²SCAN", "program": "The DFT code and BoltzTraP2 26.3.1", "known_error": "In our tests on 28 metals, its plasma frequencies missed the measured ones by 13% in the median and were mostly too high, most of all in the magnets Fe and FeSn, at 1.7 and 2.6 times the measured."}, "notes": ["BoltzTraP2 interpolated the bands from 1112 irreducible k-points. The sums over the Fermi surface are at 300 K, without spin–orbit coupling. The plasma frequency is Drude's, unscreened. All electrons are taken to have one mean free path λ, which isn't calculated. Correlations that make electrons heavier are left out.", "These are the figures of the magnetic order that is given, and can change much with that order."], "caution": "The crystal's structure or ground state is in some doubt; see the notes after the results.", "structure": {"cell": {"a": 3.024, "b": 11.157, "c": 4.709}, "sites": [["Hf", "4c", 0, 0.1749, 0.25], ["Ti", "4c", 0, 0.4379, 0.25]], "relaxed_in": "r²SCAN", "starting_structure": "a calculated one from the Alexandria database"}, "values": {"plasma_frequency_eV": 3.18, "rms_fermi_velocity_1e5_m_per_s": 2.97, "resistivity_times_mean_free_path_1e-16_ohm_m2": 15.3, "lowest_plasma_frequency_eV": 3.08, "highest_plasma_frequency_eV": 3.25, "resistivity_times_mean_free_path_along_best_axis_1e-16_ohm_m2": 14.3, "resistivity_times_mean_free_path_along_worst_axis_1e-16_ohm_m2": 16.5, "spin_polarisation_of_current_percent": -9}, "ground_state": {"method": "r²SCAN", "program": "dft", "energy_above_hull_meV_per_atom": 33, "magnetic_order": "ferromagnetic", "kind_of_order_is_decided_in_this_method": false}, "notes_on_the_results": {"notes": ["The plasma frequency is 3.25 eV along b, 3.21 along a and 3.08 along c, with a root mean square of 3.18.", "The resistivity times λ is 14.3 × 10⁻¹⁶ Ω m² along b, 15.3 along a and 16.5 along c, with a harmonic mean of 15.3.", "The mean plasma frequency is 2.15 eV for the majority spin and 2.35 eV for the minority spin, which add in squares. In these sums the two spins have 0.38 and 0.49 states per eV and atom, with root-mean-square velocities of 3.02 and 2.92 × 10⁵ m/s. With one relaxation time, the current's spin polarisation is 9%, in favour of the minority spin.", "The remaining notes are on the crystal's structure and ground state.", "Learned potentials relaxed some other structures of this formula and put them higher, and DFT didn't calculate them, so one may still be lower.", "The magnetic order is undecided, since the lowest states are too close to rank with confidence. DFT often gives a metal weak moments that the real one lacks, so this one's may not be real."]}, "run_times": {"this_property": ["r²SCAN single point with band energies, 5 runs (4 atoms, 2,520 k-points, spin-polarised): from 21 s (bands at 320 k-points) to 35 s (bands at 1,112 k-points) on 16 vCPUs (AMD EPYC), summing to 2.2 min.", "BoltzTraP2, band interpolation and Boltzmann transport, 3 runs (4 atoms, 16 bands): from 9 s (168 irreducible k-points) to 17 s (1,112 irreducible k-points) on 4 vCPUs (AMD EPYC), summing to 38 s.", "Together these used 38 vCPU-minutes."]}}